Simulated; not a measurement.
{"formula": "Nb6MoIr", "space_group": "Amm2", "property": "optical response and colour of a metal", "method": {"name": "r²SCAN", "program": "dft", "known_error": "In our tests on 21 metals, its reflectance near 633 nm missed the measured one by 4 percentage points in the median, but by 19 to 28 in copper, TiN and AuAl₂, and in an earlier test by 38 in VN."}, "notes": ["The spectrum is that of independent particles, without local fields or spin–orbit coupling. The free electrons' damping isn't calculated, but taken as 0.1 eV. The transitions between bands are smeared by 0.1 eV, and their lifetimes, which would smooth peaks and dips, are left out.", "A reflectance is a flat surface's at normal incidence, and the colour is that of its mirror reflection in daylight. They and ε are means over polarisations. The film is free-standing and has that mean ε, and the sunlight is AM1.5G. The sphere is far smaller than the wavelength, and a value for a range is a mean over photon energy.", "The lowest plasmon is taken as the first energy at which ε₁ rises through zero with an ε₂ under 2, or under 5 if that zero is sharp. The strongest peak of energy loss can lie far higher. Over 8 eV ε₁ often grazes zero, so the plasmon can be many eV wide, and another zero could have counted. Its energy hasn't been tested against measurement."], "structure": {"cell": {"a": 4.566, "b": 6.483, "c": 9.205}, "sites": [["Nb", "2a", 0, 0, 0], ["Nb", "2b", 0.5, 0, 0.2493], ["Nb", "4d", 0, 0.2497, 0.2501], ["Nb", "4e", 0.5, 0.2468, 0.4998], ["Mo", "2a", 0, 0, 0.5], ["Ir", "2b", 0.5, 0, 0.7504]], "relaxed_in": "r²SCAN", "starting_structure": "a calculated one from the Alexandria database"}, "values": {"unscreened_plasma_energy_of_free_electrons_eV": 5.66, "least_unscreened_plasma_energy_over_polarisations_eV": 5.18, "polarisation_of_plasmon_and_onset": "along b", "lowest_plasmon_eV": 13.28, "interband_onset_eV": null, "reflectance_percent": {"450 nm": 59, "550 nm": 64, "633 nm": 66, "650 nm": 67}, "permittivity_at_633_nm": {"ε1": -9.7, "ε2": 30}, "interband_ε2": {"0.5 eV": 112, "0.75 eV": 84, "1 eV": 70, "1.25 eV": 49, "1.5 eV": 39, "2 eV": 29, "3 eV": 19, "5 eV": 17}, "plasmonic_quality_−ε1/ε2_at_633_nm": 0.32, "colour_CIELAB": {"L*": 84, "a*": 0, "b*": 5, "C*": 5}, "sunlight_absorbed_by_an_opaque_piece_percent": 31, "daylight_through_a_10_nm_film_percent": 15, "width_of_hyperbolic_range_eV": 0.0, "absorption_of_a_small_sphere_in_water_um2_per_um3": {"400 to 700 nm": 11, "700 to 1350 nm": 2.9}, "mean_interband_ε2_from_800_to_2500_nm": 69}, "ground_state": {"method": "r²SCAN", "program": "dft", "energy_above_hull_meV_per_atom": 25, "magnetic_order": "none"}, "notes_on_the_results": {"notes": ["The free electrons' plasma energy is 5.66 eV (5.6 along a, 6.2 along b and 5.2 along c). The plasmon is given for light polarised along b, where the crystal conducts best. That polarisation's ε₁ first rises through zero at 4.27 eV, but with an ε₂ of 18 that is too damped to count as a plasmon. The lowest zero that is sharp, or has little loss, is the plasmon at 13.28 eV.", "For light polarised along b, the ε₂ of the transitions between bands is already over 1 at 0.3 eV, the lowest energy that is looked at, so no onset is given. A clear window, in which it stays under 1 just above the plasmon, is looked for only where the plasmon lies under 5 eV.", "At 633 nm, depending on the polarisation, it reflects 65% along a, 68% along b and 66% along c, a contrast of 3 points.", "The absorption of a small sphere of it in water has no strong, clear peak between 0.5 and 5 eV, but rises to 30 μm² per μm³ by 5 eV. The sphere's plasmon needs ε₁ near −3.5 and a small ε₂."]}, "run_times": {"this_property": ["r²SCAN single point with independent-particle optics (8 atoms, 420 k-points, 210-point k-mesh for the optics, 137 bands, k·p interpolation between the k-points): 2.0 min on 4 vCPUs (AMD EPYC)."]}}